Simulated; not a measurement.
{"formula": "K2Sn2S5", "space_group": "C2/c", "property": "relaxed structure and ground state", "method": {"name": "r²SCAN", "program": "VASP 6.6.1", "in_general": "The crystal is relaxed with density functional theory in VASP, a plane-wave PAW code, using r²SCAN, a meta-GGA functional, with spin. DFT starts from a learned potential's guess (PET-MAD or PET-OMat) where that lies near the starting structure, and from the starting structure too where the guess goes far. A few collinear magnetic orders are tried wherever a moment survives, and the relaxation keeps the starting symmetry unless such an order lowers it. All this is at 0 K, for perfectly ordered crystals, without zero-point energy, spin–orbit coupling, a Hubbard U or long-range dispersion forces. VASP gives the energies, forces and stresses, and our own optimiser moves the atoms and the cell, with the stress corrected for the finite cutoff."}, "values": {"volume_Å3_per_atom": 26.83, "density_g_per_cm3": 3.27, "formation_energy_eV_per_atom": -0.918, "cohesive_energy_eV_per_atom": 3.45, "band_gap_eV": 1.85, "least_direct_gap_eV": 2.09, "magnetic_order": "none"}, "structure": {"cell": {"a": 11.127, "b": 7.825, "c": 11.686, "beta": 108.28}, "sites": [["K", "8f", 0.2192, 0.1656, 0.317], ["Sn", "8f", 0.0937, 0.3435, 0.942], ["S", "4e", 0, 0.8174, 0.25], ["S", "8f", 0.0191, 0.3686, 0.1176], ["S", "8f", 0.1967, 0.0509, 0.0382]], "relaxed_in": "r²SCAN", "starting_structure": "a calculated one from the Materials Project", "before_relaxation": {"space_group": "C2/c", "cell": {"a": 11.124, "b": 7.84, "c": 11.684, "beta": 108.38}, "sites": [["K", "8f", 0.2193, 0.165, 0.3168], ["Sn", "8f", 0.0939, 0.3439, 0.9422], ["S", "4e", 0, 0.8164, 0.25], ["S", "8f", 0.0191, 0.3687, 0.1175], ["S", "8f", 0.1964, 0.0512, 0.0379]]}}, "notes_on_the_results": {"notes": ["Relaxed K₂Sn₂S₅: space group C2/c, 18 atoms in the primitive cell, 26.83 Å³ per atom, 3.27 g/cm³", "Neighbours: K has 8 S at 3.11 to 3.65 Å [1 more S at 4.02 Å]. Sn has 5 S at 2.42 to 2.65 Å [SnS₅ trigonal bipyramid]. S1 has 2 Sn at 2.50 Å (119° apart) and 4 K (2 at 3.58 and 2 at 3.65 Å). S2 has 2 Sn at 2.45 and 2.57 Å (96° apart) and 3 K (1 at 3.11, 1 at 3.38 and 1 at 3.62 Å). S3 has 2 Sn at 2.42 and 2.65 Å (91° apart) and 3 K (1 at 3.17, 1 at 3.31 and 1 at 3.44 Å). The shortest Sn–Sn distance is 3.62 Å and K–Sn 3.86 Å.", "Formation energy: −0.918 eV per atom, from bcc K (space group Im-3m), grey Sn (space group Fd-3m) and orthorhombic S₈ (space group Fddd).", "Magnetism: no moments survive from a start with parallel spins.", "Band gap (r²SCAN): 1.85 eV, indirect, from the zone-boundary point k = (1, 0, 0) to Γ. The least direct gap is 2.09 eV, at Γ. Here k is in the reciprocal axes of the conventional cell."]}, "run_times": {"this_calculation": ["VASP, r²SCAN single point (18 atoms, 15 k-points, spin-polarised, light settings): 8.1 min on 4 vCPUs (AMD EPYC).", "VASP, r²SCAN single point (18 atoms, 48 k-points): 3.1 min on 16 vCPUs (AMD EPYC).", "The learned potential PET-OMat, finite-difference Hessian to precondition DFT's relaxation (18 atoms): 7 s on 4 vCPUs (AMD EPYC).", "VASP, r²SCAN relaxation (18 atoms, 15 k-points, 3 steps): 4.4 min on 16 vCPUs (AMD EPYC).", "VASP, r²SCAN single point with band energies (18 atoms, 24 k-points, bands at 88 k-points): 15 min on 16 vCPUs (AMD EPYC).", "Together these used 6.6 vCPU-hours."]}}